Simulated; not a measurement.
{"formula": "PdIrO4", "space_group": "I4_1md", "property": "electric field gradients and quadrupole couplings", "method": {"name": "r²SCAN", "program": "dft", "known_error": "These runs use the DFT code's usual PAW data, as the ground state did."}, "notes": ["The gradients are for atoms at rest. Vzz is the tensor's principal value of largest size. A coupling is the size of eQVzz/h, for the isotope's tabulated quadrupole moment Q (Stone, IAEA, INDC(NDS)-0833, 2021). A site's number counts its element's sites in the structure's order.", "Spin–orbit coupling is left out, which can move the gradients at and beside Ir. In our tests it moved some heavy elements' by next to nothing, and Bi's in Bi₂Se₃ by over half.", "The gradients are those of the magnetic state, whose order, uneven filling of the orbitals or slight distortion can give a site a gradient or an asymmetry that the structure's symmetry forbids. Where it makes a site's atoms differ, the largest is given. An NQR line leaves out the hyperfine field of that order, which would split it.", "The gradient at Ir depends on how its open d shell is filled, which spin–orbit coupling, left out here, can change. In our tests on four salts of Fe with nearly degenerate d orbitals, the splittings were mostly 1.6 to 3 times too large.", "The remaining notes are on the crystal's structure and ground state.", "Without a U, r²SCAN can turn an insulating oxide or halide with moments into a metal.", "r²SCAN can give a metal moments that are too large, or that the real one lacks, and can choose the wrong order."], "caution": "Some of these results are doubtful; see the notes after them.", "structure": {"cell": {"a": 6.399, "c": 6.299}, "sites": [["Pd", "4a", 0, 0, 0], ["Ir", "4a", 0, 0, 0.4983], ["O", "8b", 0, 0.1898, 0.2525], ["O", "8b", 0, 0.1982, 0.7433]], "relaxed_in": "r²SCAN", "starting_structure": "a calculated one from the Alexandria database"}, "values": {"sites": {"Pd": {"Vzz_1e21_V_per_m2": null}, "Ir": {"Vzz_1e21_V_per_m2": -20.3, "asymmetry": 0.64, "Vzz_axis": "along c", "isotope": "191Ir", "quadrupole_coupling_size_MHz": 400, "highest_NQR_line_MHz": 214}, "O1": {"Vzz_1e21_V_per_m2": -16.5, "asymmetry": 0.22, "isotope": "17O", "quadrupole_coupling_size_MHz": 10.2, "highest_NQR_line_MHz": 3.04}, "O2": {"Vzz_1e21_V_per_m2": -10.1, "asymmetry": 0.19, "isotope": "17O", "quadrupole_coupling_size_MHz": 6.23, "highest_NQR_line_MHz": 1.86}}}, "ground_state": {"method": "r²SCAN", "program": "dft", "energy_above_hull_meV_per_atom": 16, "magnetic_order": "antiferromagnetic"}, "notes_on_the_results": {"notes": ["In 10²¹ V/m², Vzz comes out as −6.25 (asymmetry 0.33) at Pd. That isn't given as a value, since it's what is left of large parts that cancel, on which our codes have disagreed.", "By Löwdin's projections in the DFT code, Ir's d orbitals hold 6.89 electrons, and dxy + dx²−y² − (dxz + dyz)/2 − dz² is −0.13, with z along the axis of Vzz. These counts move charge from anions to cations, so they compare only between sites with like neighbours, and to about 0.03 electron. A positive imbalance makes Vzz more positive, but uneven p orbitals, which aren't counted, often outweigh it.", "The gradient at Ir is less sure than the known error says.", "At O1 and O2, a coarser mesh of k-points may change the gradient by up to a quarter, or by 0.04 × 10²¹ V/m² where it is small.", "The remaining notes are on the crystal's structure and ground state.", "The crystal lies 16 meV per atom above another structure of this formula, one from our own calculations in space group P2/m."]}, "run_times": {"this_property": ["r²SCAN single point with electric field gradients (12 atoms, 1,372 k-points, spin-polarised): 2.4 min on 4 vCPUs (Intel Xeon).", "r²SCAN single point with electric field gradients on a coarser k-mesh as a check (12 atoms, 9×9×9 k-mesh, spin-polarised): 3.2 min on 4 vCPUs (Intel Xeon).", "r²SCAN single point (12 atoms, 9×9×9 k-mesh, spin-polarised): 81 s on 16 vCPUs (AMD EPYC).", "Together these used 44 vCPU-minutes."]}}